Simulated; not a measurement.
{"material": "amorphous SiO₂/largely crystalline HfO₂ with an oxide layer of 50% La and 50% Ta", "family": "dipole layers between amorphous silica and largely crystalline hafnia", "design": {"dopant": "La", "codopant": "Ta", "share": 50}, "added_cations_1e14_per_cm2": {"La": 3.63, "Ta": 3.63}, "method": "Learned potentials made this structure. NEP89 quenched the two films, and PET-MAD relaxed them, and then, with every mass set to 25 u, melted the middle of the stack at 5000 K, held it at 3200 K for 4.5 ps, cooled it to 1400 K in 9 ps and then to 100 K, and relaxed it. r²SCAN at 500 eV (PAW, Γ point, dipole correction) then relaxed it for up to 12 steps, towards 0.12 eV/Å. Atoms tagged 0 stayed where the potentials put them, and those tagged 2 moved as one body. The undoped stacks' and crystalline oxides' values were calculated beforehand in the DFT code, with the same PAW files. A threshold shift is the vacuum step of a blank, which is the same stack with a layer of HfO₂, less this stack's.", "check_against_measurements": "This method missed its check: for six elements, differences between mean shifts were 0.32 V off, where 0.25 was allowed and predicting no change gives 0.44. That supports a large change's direction, and not its size. The other quantities are unchecked.", "limits": "There is no silicon channel, gate metal or fixed charge, and the layer was put at the interface by hand. The potentials have no explicit long-range electrostatics. PET-MAD's energies favour large dipoles more than r²SCAN's do, so it probably exaggerates differences between layers. The slab's free faces can set its gap. The melt's height is fixed by an assumed volume for each oxide, which the added thickness mostly repeats.", "note": "This is one small glass. Its step scatters from glass to glass by 0.6 to 1.2 V, depending on the layer, so only the mean of many is a prediction. A state's shares are as the DFT code divides it among the atoms, and another division would give other shares.", "zero_of_the_shifts": "The blank only adds HfO₂ to HfO₂, which should shift nothing, yet its vacuum step lies 0.26 ± 0.05 V from that of the stack with no layer, for an unknown cause. So the zero of these shifts is unsure by about that much, and those from the blank were mostly more negative than the measured ones.", "threshold_shift_of_all_cells_V": {"mean": -0.384, "standard_error": 0.066, "cells": 128, "mean_from_the_stack_with_no_layer": -0.119}, "r2SCAN": {"vacuum_step_hafnia_less_silica_eV": -1.341, "slab_gap_eV": 4.191, "highest_filled_state_shares": {"O": 0.94, "Si": 0.0, "Hf": 0.04, "Ta": 0.0, "La": 0.01}, "lowest_empty_state_shares": {"O": 0.39, "Si": 0.0, "Hf": 0.54, "Ta": 0.06, "La": 0.01}, "threshold_shift_V": 0.315, "largest_force_left_eV_per_angstrom": 0.766, "dopants": {"La": {"effective_coordination_number": 5.72, "oxygen_bond_angstrom": 2.44, "share_of_its_oxygens_on_Si": 0.32, "share_of_its_oxygens_on_Hf": 0.55}, "Ta": {"effective_coordination_number": 5.08, "oxygen_bond_angstrom": 1.948, "share_of_its_oxygens_on_Si": 0.26, "share_of_its_oxygens_on_Hf": 0.47}}, "Si_O_Si_bridges": 43, "oxygens_on_one_Si": 10, "O_O_bonds": 0}, "structure_from_the_learned_potentials": {"cell_angstrom": [10.5, 10.5, 30.0], "elements": "O Si O Si O O O O O O Si O Si O O O O Si O Si O O O Si O O Si O O O O Si Si Si O O Si O Si O O O O O O O Si Si Si O Si O Si Si O Si O O O O Si O Si Si O O O O O O Si O O Hf O O O O O O O Hf O O Hf O O Hf Hf Hf Hf O O O O O Hf O O O O O Hf O Hf Hf Hf O Hf O Hf Hf O O O Hf O Hf Hf O O O O Hf O O O O O O Hf O O Hf O O Hf O O Hf Hf O O O O Ta O O O O O La O O O Ta O La La O O O Ta La Ta O O O", "tags": "100011000101101101011011100110011111000111001110001001111000010000000100112112122211122211122211212112212121122112112112212212222112221121122211111111111111111111111111", "positions_angstrom": [[1.428, 3.348, 10.524], [8.499, 0.38, 6.636], [6.005, 5.307, 8.229], [9.253, 5.872, 7.171], [8.648, 4.029, 12.067], [7.055, 3.644, 9.997], [2.183, 1.842, 8.417], [8.112, 10.235, 8.08], [0.698, 2.908, 6.497], [4.352, 6.544, 11.647], [9.8, 2.844, 7.344], [6.72, 8.461, 8.946], [1.014, 2.07, 9.528], [5.594, 0.103, 7.61], [3.49, 4.136, 12.323], [5.083, 7.843, 13.992], [1.512, 9.627, 8.086], [4.84, 7.894, 12.411], [10.091, 1.973, 8.68], [7.951, 7.53, 9.542], [4.512, 4.319, 10.069], [7.318, 10.379, 5.624], [6.755, 0.233, 10.358], [2.426, 7.356, 16.112], [6.155, 5.272, 18.795], [7.854, 5.862, 6.339], [1.434, 7.113, 6.322], [8.528, 8.619, 10.67], [2.43, 8.474, 10.099], [1.994, 0.681, 6.057], [9.397, 4.352, 7.71], [9.0, 2.965, 13.28], [0.87, 1.053, 12.155], [2.017, 3.534, 12.072], [3.928, 7.519, 16.667], [0.959, 7.61, 12.309], [5.011, 2.874, 6.422], [5.503, 6.865, 6.121], [4.252, 7.87, 6.129], [3.498, 8.854, 12.291], [10.036, 1.804, 12.68], [0.845, 0.85, 10.554], [9.069, 6.907, 8.435], [4.816, 9.271, 5.413], [1.317, 10.03, 12.542], [2.027, 8.548, 15.076], [4.632, 4.963, 11.569], [2.5, 8.381, 8.478], [2.096, 2.129, 6.813], [8.59, 2.023, 6.614], [1.981, 8.611, 11.673], [5.71, 4.23, 5.84], [5.738, 3.947, 9.105], [7.366, 9.53, 11.411], [6.106, 8.544, 11.682], [7.472, 4.704, 11.183], [7.681, 6.166, 10.495], [1.685, 7.072, 7.942], [0.053, 6.23, 6.204], [9.991, 10.393, 6.33], [1.025, 9.971, 6.556], [6.138, 4.775, 12.151], [6.66, 10.376, 8.792], [6.28, 5.552, 6.628], [3.852, 8.416, 7.596], [5.303, 1.534, 5.54], [3.381, 3.003, 6.387], [5.571, 2.79, 7.966], [1.128, 8.597, 5.727], [9.515, 3.773, 14.588], [5.718, 0.02, 5.987], [2.946, 6.941, 5.636], [5.549, 0.344, 13.335], [8.033, 9.968, 17.26], [6.446, 9.126, 22.767], [9.874, 4.558, 19.223], [1.219, 5.102, 20.922], [6.443, 3.879, 22.768], [0.166, 4.934, 16.913], [8.196, 3.553, 24.579], [8.196, 8.804, 24.58], [4.694, 4.994, 23.062], [8.019, 1.225, 16.35], [1.217, 10.384, 20.648], [9.904, 1.088, 20.341], [9.944, 9.127, 22.764], [1.202, 1.111, 24.527], [8.194, 10.242, 23.054], [1.186, 3.752, 18.967], [2.978, 1.095, 20.244], [0.517, 8.884, 18.629], [9.948, 1.153, 22.572], [4.696, 1.111, 24.526], [2.942, 3.88, 22.769], [6.46, 8.693, 17.6], [8.295, 2.377, 19.801], [4.696, 10.241, 23.054], [4.813, 10.411, 20.951], [1.193, 3.551, 24.587], [6.907, 8.194, 20.184], [8.033, 5.842, 16.741], [6.445, 6.403, 22.577], [2.944, 7.657, 24.158], [6.455, 0.482, 18.7], [2.944, 2.404, 24.154], [6.668, 1.404, 20.497], [9.945, 2.407, 24.155], [9.638, 8.65, 16.776], [4.707, 1.251, 17.378], [1.19, 8.804, 24.581], [1.195, 4.992, 23.061], [9.976, 6.132, 20.422], [3.822, 10.475, 18.699], [2.947, 1.157, 22.566], [9.473, 10.264, 18.828], [2.822, 6.456, 20.448], [4.691, 3.551, 24.582], [6.371, 6.362, 20.451], [4.618, 4.005, 19.097], [9.948, 3.876, 22.768], [8.188, 1.114, 24.524], [2.242, 5.904, 15.349], [1.201, 6.364, 24.53], [1.194, 10.243, 23.053], [8.132, 5.491, 20.971], [2.949, 6.407, 22.574], [2.943, 9.132, 22.772], [9.944, 6.403, 22.577], [8.197, 6.363, 24.532], [7.707, 9.308, 15.24], [5.402, 9.159, 19.327], [6.443, 1.154, 22.568], [4.696, 8.801, 24.58], [6.446, 7.655, 24.159], [3.022, 2.468, 18.584], [8.2, 0.133, 21.043], [9.945, 7.659, 24.156], [1.141, 2.368, 20.386], [4.623, 5.187, 20.941], [6.443, 2.406, 24.152], [8.197, 4.993, 23.059], [4.695, 6.36, 24.536], [1.199, 7.609, 20.158], [9.541, 7.261, 18.82], [0.123, 2.346, 17.815], [7.033, 0.456, 14.394], [5.571, 0.324, 15.85], [0.439, 0.468, 15.138], [3.124, 1.209, 16.102], [7.684, 2.149, 13.758], [10.139, 6.564, 15.004], [10.268, 8.759, 14.117], [4.36, 7.55, 19.853], [1.321, 7.407, 17.352], [1.071, 4.412, 13.03], [0.787, 4.71, 14.934], [1.507, 3.146, 15.592], [8.311, 3.394, 17.544], [3.6, 10.192, 14.366], [8.033, 10.078, 12.781], [2.129, 1.98, 12.625], [5.615, 3.0, 17.603], [1.232, 1.346, 16.503], [6.036, 7.209, 15.976], [9.707, 6.608, 16.896], [4.88, 2.452, 20.366], [2.85, 5.075, 18.91], [1.412, 10.387, 17.717]]}, "structure_after_r2SCAN": {"cell_angstrom": [10.5, 10.5, 30.0], "elements": "O Si O Si O O O O O O Si O Si O O O O Si O Si O O O Si O O Si O O O O Si Si Si O O Si O Si O O O O O O O Si Si Si O Si O Si Si O Si O O O O Si O Si Si O O O O O O Si O O Hf O O O O O O O Hf O O Hf O O Hf Hf Hf Hf O O O O O Hf O O O O O Hf O Hf Hf Hf O Hf O Hf Hf O O O Hf O Hf Hf O O O O Hf O O O O O O Hf O O Hf O O Hf O O Hf Hf O O O O Ta O O O O O La O O O Ta O La La O O O Ta La Ta O O O", "tags": "100011000101101101011011100110011111000111001110001001111000010000000100112112122211122211122211212112212121122112112112212212222112221121122211111111111111111111111111", "positions_angstrom": [[1.413, 3.305, 10.544], [8.499, 0.38, 6.636], [6.005, 5.307, 8.229], [9.253, 5.872, 7.171], [8.663, 4.059, 12.048], [7.061, 3.633, 9.977], [2.183, 1.842, 8.417], [8.112, 10.235, 8.08], [0.698, 2.908, 6.497], [4.328, 6.417, 11.467], [9.8, 2.844, 7.344], [6.715, 8.451, 8.939], [1.015, 2.043, 9.528], [5.594, 0.103, 7.61], [3.493, 4.025, 12.337], [4.913, 7.462, 13.941], [1.512, 9.627, 8.086], [4.77, 7.696, 12.356], [10.091, 1.973, 8.68], [7.934, 7.504, 9.532], [4.474, 4.196, 10.041], [7.318, 10.379, 5.624], [6.649, 0.2, 10.35], [2.101, 7.293, 16.197], [5.293, 5.234, 18.298], [7.854, 5.862, 6.339], [1.434, 7.113, 6.322], [8.47, 8.583, 10.682], [2.42, 8.464, 10.079], [1.994, 0.681, 6.057], [9.397, 4.352, 7.71], [8.948, 2.884, 13.179], [0.825, 0.97, 12.112], [1.998, 3.45, 12.094], [3.561, 7.599, 16.873], [0.772, 7.553, 12.128], [5.011, 2.874, 6.422], [5.503, 6.865, 6.121], [4.252, 7.87, 6.129], [3.406, 8.626, 12.271], [9.962, 1.754, 12.509], [0.889, 0.781, 10.507], [9.069, 6.907, 8.435], [4.816, 9.271, 5.413], [1.28, 9.94, 12.5], [1.749, 8.372, 15.048], [4.607, 4.837, 11.529], [2.5, 8.381, 8.478], [2.096, 2.129, 6.813], [8.59, 2.023, 6.614], [1.889, 8.531, 11.62], [5.71, 4.23, 5.84], [5.738, 3.947, 9.105], [7.258, 9.478, 11.36], [6.037, 8.463, 11.728], [7.466, 4.682, 11.17], [7.652, 6.148, 10.486], [1.685, 7.072, 7.942], [0.053, 6.23, 6.204], [9.991, 10.393, 6.33], [1.025, 9.971, 6.556], [6.114, 4.701, 12.124], [6.66, 10.376, 8.792], [6.28, 5.552, 6.628], [3.852, 8.416, 7.596], [5.303, 1.534, 5.54], [3.381, 3.003, 6.387], [5.571, 2.79, 7.966], [1.128, 8.597, 5.727], [9.503, 3.568, 14.546], [5.718, 0.02, 5.987], [2.946, 6.941, 5.636], [5.358, 0.311, 13.185], [7.477, 9.608, 16.901], [5.792, 8.673, 22.392], [9.215, 4.109, 18.931], [0.588, 4.654, 20.547], [5.79, 3.426, 22.393], [-0.101, 4.792, 16.858], [7.542, 3.1, 24.204], [7.542, 8.351, 24.205], [4.04, 4.54, 22.686], [7.607, 1.013, 16.122], [0.579, 9.892, 20.26], [9.188, 0.783, 20.012], [9.291, 8.674, 22.388], [0.548, 0.658, 24.151], [7.54, 9.789, 22.678], [0.611, 3.44, 18.622], [2.354, 0.68, 19.831], [-0.028, 8.676, 18.569], [9.294, 0.7, 22.197], [4.043, 0.658, 24.151], [2.288, 3.427, 22.394], [6.077, 8.132, 17.109], [7.585, 1.906, 19.45], [4.042, 9.788, 22.679], [4.172, 9.984, 20.528], [0.539, 3.098, 24.212], [6.162, 7.87, 19.68], [7.649, 5.543, 16.349], [5.791, 5.95, 22.202], [2.29, 7.204, 23.783], [5.853, -0.057, 18.283], [2.29, 1.951, 23.778], [5.969, 0.795, 20.13], [9.291, 1.954, 23.779], [9.205, 8.359, 16.502], [4.342, 0.998, 17.118], [0.537, 8.351, 24.206], [0.541, 4.538, 22.686], [9.323, 5.714, 20.078], [3.263, 10.18, 18.285], [2.294, 0.704, 22.191], [8.868, 9.946, 18.506], [2.15, 6.1, 20.123], [4.037, 3.098, 24.207], [5.688, 6.082, 20.097], [3.973, 3.683, 18.748], [9.294, 3.423, 22.392], [7.534, 0.661, 24.149], [2.19, 5.788, 15.522], [0.547, 5.91, 24.155], [0.54, 9.79, 22.678], [7.441, 5.155, 20.562], [2.296, 5.954, 22.199], [2.29, 8.678, 22.396], [9.291, 5.95, 22.202], [7.543, 5.91, 24.157], [7.553, 9.254, 14.876], [4.621, 8.632, 18.605], [5.789, 0.7, 22.193], [4.042, 8.348, 24.205], [5.792, 7.202, 23.783], [2.419, 2.182, 18.266], [7.573, -0.344, 20.687], [9.291, 7.206, 23.781], [0.499, 1.911, 19.973], [4.012, 4.739, 20.559], [5.789, 1.953, 23.776], [7.543, 4.54, 22.684], [4.041, 5.907, 24.161], [0.516, 7.206, 20.025], [9.029, 6.931, 18.524], [-0.408, 2.092, 17.397], [6.88, 0.428, 14.185], [5.338, 0.046, 15.704], [0.071, 0.341, 14.874], [2.78, 0.858, 15.858], [7.569, 2.148, 13.596], [10.043, 6.338, 14.841], [10.028, 8.607, 13.952], [3.681, 7.241, 19.732], [0.925, 7.284, 17.328], [1.096, 4.358, 13.071], [0.713, 4.557, 14.961], [1.454, 3.029, 15.658], [7.918, 3.07, 17.156], [3.531, 9.844, 14.302], [7.963, 10.147, 12.637], [2.057, 1.9, 12.638], [5.101, 2.827, 17.243], [0.889, 1.09, 16.294], [5.42, 6.383, 15.96], [9.285, 6.386, 16.637], [4.31, 2.019, 19.867], [2.25, 4.778, 18.548], [0.865, 10.19, 17.556]]}, "run_times": ["melt and quench of 2 cells with the learned potential PET-MAD, 64 runs (168 atoms): 2,310 to 6,753 s each on 4 vCPUs (AMD EPYC, Intel Xeon).", "r²SCAN relaxation, 128 runs (168 atoms): 128 to 709 s each on 16 vCPUs (AMD EPYC, Intel Xeon).", "HSE06 single point, 4 runs (168 atoms): 451 to 754 s each on 16 vCPUs (AMD EPYC)."]}